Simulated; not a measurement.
{"defect": "interstitial H", "place": "10.2 Å from the electrode's outer plane at interface 2, in the monoclinic HfO₂", "stack": "monoclinic HfO₂(010) between W(110) electrodes", "series": ["Interstitial H, in a stack of monoclinic HfO₂(010) between W(110) electrodes, by its depth", "Interstitials in the middle of the oxide, in a stack of monoclinic HfO₂(010) between W(110) electrodes, by the element", "Interstitial H in the middle of the oxide, for monoclinic HfO₂ between electrodes, by the electrode"], "model": "The clean cell has 243 atoms and an area of 107 Å², with sides of 10.6 and 10.2 Å. It repeats the electrode and the oxide with no vacuum, so it's a shorted capacitor with two interfaces, whose outer planes of metal are 21.1 Å apart. The electrode is 5 atomic planes of bcc W(110). It's strained by +1.9% and −1.6% in the plane, to fit the oxide, which has r²SCAN's lattice. The oxide has its exact formula, with no further oxygen for the electrode. From interface 1 to 2, its planes of 8 cations have 8, 16, 16, 16, 16, 16, 16 and 8 O atoms before, between and after them. The learned potential PET-MAD annealed its faces from 2200 K, with springs that kept the electrode whole and the layers from mixing. r²SCAN took the lowest of 3 such stacks, tried 14 local disturbances on it (none of the last round lowered it by over 0.06 eV), and relaxed its atoms and period. It is one model, and a real interface has many structures.", "method": "Plane-wave PAW DFT, with waves that fade out about a cutoff of 510 eV and end at 561, a shifted 2×2×1 k-mesh and 0.2 eV of Gaussian smearing, extrapolated to none. The meta-GGA r²SCAN and the screened hybrid HSE06 each relaxed all the atoms, and the meta-GGA LAK is a single point on r²SCAN's structures. Each functional's last run had a search for lower electronic states, and a free spin unless a note says otherwise. A hybrid gives the oxide the widest gap of these, and is the least suited to the metal. The learned potential PET-MAD relaxed 26 starts at this site. r²SCAN relaxed 3 of the resulting forms, and then the lowest with its ions moved as for a higher and a lower charge. HSE06 began from r²SCAN's lowest, from any near rival of another charge, and with those moves if a level lay near the Fermi level. Before r²SCAN's lowest form was chosen, another learned potential relaxed 64 distortions of the best so far, and r²SCAN relaxed 3 of the new forms that it gave. The lattice is the clean stack's. Every formation energy includes r²SCAN's step to a 4×4×1 mesh, which is +0.00 eV. The oxide's band edges are its bulk's in the same functional, lined up by the potential at its inner atoms. The cell is neutral, so any charge on the defect comes from the electrodes, whose Fermi level sets it. Every value is for this cell's 9.4 × 10¹³ defects per cm², with no correction to a lone defect. Inside the oxide that density favours smaller charges, lowers a positive defect's levels and raises a negative one's. No value has vibrations or temperature.", "known_errors": "Against 10 measured barriers for electrons, in stacks with stoichiometric interfaces, HSE06 was 1.34 eV off on average (42% of their size), mostly too low. That failed our check, as it did no better between like cases than predicting no change. Against 8 measured barriers for electrons, in stacks with oxidised interfaces, HSE06 was 0.80 eV off on average (25% of their size), mostly too low. That failed our check, as it did no better between like cases than predicting no change. A defect's shift of the barrier had the measured sign in 9 of 9 cases in HSE06, as a median over sites, though 7 of those medians were under 0.1 eV. No formation energy or size of a shift was checked. Where this model's barriers differ from a real gate's, a defect inside the oxide can take another charge there, and its energy differs by about its charge times that. In r²SCAN, doubling the cell's area (at one k-point) lowered the formation energies of charged defects inside the oxide by 0.07 to 0.21 eV in HfO₂ (four cases, averaging 3.5% of their mean size) and by 0.4 to 0.5 eV in SiO₂ (three, 23%). It moved two in amorphous Al₂O₃ by −0.1 and +0.7 eV, the second of which had rebuilt the small cell's glass, and two at an interface by up to 0.06 eV. A harder search, from other random starts, agreed within 0.02 eV in 22 of 23 sampled cases, and lowered one O vacancy in a glass by 1.4 eV (23%). Both used only PET-MAD. Further starts from another learned potential lowered 5 of 50 cases by over 0.1 eV, by a median of 0.4 eV (19%) and up to 4.8, and the method says whether this case had those. No search annealed, so a lower form can still be missed, above all in a glass.", "notes": ["In LAK charge +1 is only 0.07 eV higher.", "Only places within 3 to 4 Å of one void were tried."], "conventions": "A formation energy exchanges atoms with H₂ molecules. Edges and peaks count from the Fermi level, and the near atoms' places from the defect, with z rising through the oxide from interface 1 to 2. The barrier runs from the Fermi level to the oxide's conduction edge, and HSE06's is for its own relaxed stack. The bands' shift fades towards a far electrode because the two are shorted. A peak is one in the density of Kohn–Sham states on the oxide's atoms near the defect, between −5 and +2.8 eV, and isn't a charge transition level. An orbital of both spins that lay wholly on those atoms would count as two states. The defect's charge state counts from the clean site, and is inferred from the count of electrons, the spin and the electrode's gain of Bader electrons, where those agree. Other charge states are given if they were found within 0.7 eV in r²SCAN, or 0.35 in HSE06. The electrode's gain is a tenth to four fifths of the charge, since the oxide's polarisation offsets part of it, and its outer layer can take part.", "formation_energy_eV": {"HSE06": 1.38, "LAK": 1.54, "r²SCAN": 1.41}, "inferred_charge_state": {"HSE06": "+1", "LAK": "−1", "r²SCAN": "−1"}, "other_charge_states_found_eV_higher": {"HSE06": {"−1": 0.14}, "LAK": {"+1": 0.07}, "r²SCAN": {"+1": 0.13}}, "electron_barrier_of_the_clean_interface_eV": {"HSE06": 1.82, "LAK": 1.6, "r²SCAN": 1.45}, "agreement_of_the_functionals": {"formation_energy": "the same sign in all, with a spread of 0.16 eV, or 11% of its mean size"}, "relaxed_structure": {"HSE06": {"place": "9.6 Å from the electrode's outer plane at interface 2, in the monoclinic HfO₂", "bonds_angstrom": {"H244": {"O177": 0.97}}, "largest_move_of_a_host_atom_angstrom": {"within 5 Å": 0.19, "beyond": 0.4}, "near_atoms_angstrom": {"H244": [0.0, 0.0, 0.0], "O177": [-0.38, 0.54, 0.71], "O169": [0.91, -1.9, 0.39], "O153": [-1.33, 0.0, -1.74], "O165": [2.2, 0.66, 0.04], "Hf185": [-0.44, -1.18, 2.06], "Hf161": [-1.43, 1.81, -0.76], "O173": [-1.73, -1.95, 0.51], "Hf157": [2.23, -1.07, -1.1], "Hf181": [1.35, 1.76, 1.56], "O141": [1.27, 0.0, -2.56], "O189": [1.26, 0.02, 2.69], "O171": [0.06, 3.02, 0.36], "O164": [-3.06, 0.68, -0.01], "O151": [0.77, -2.44, -2.13], "O149": [-0.11, 2.63, -2.17], "Hf163": [-0.52, -3.32, -0.66]}}, "r²SCAN": {"bonds_angstrom": {"H244": {"Hf161": 1.96, "Hf181": 2.01}}, "largest_move_of_a_host_atom_angstrom": {"within 5 Å": 0.38, "beyond": 0.09}}}, "other_minima_without_the_electronic_search": {"HSE06": [{"eV_higher": 0.14, "bonded_to": "two Hf"}], "r²SCAN": [{"eV_higher": 0.13, "bonded_to": "one O"}, {"eV_higher": 0.18, "bonded_to": "one O"}, {"eV_higher": 0.75, "bonded_to": "one O"}]}, "electrons": {"HSE06": {"oxide_edges_nearest_the_defect_in_the_clean_stack_eV": {"valence": -4.03, "conduction": 1.65}, "those_edges_as_the_layer_of_defects_shifts_them_eV": {"valence": -4.27, "conduction": 1.41}, "peaks_that_it_adds_in_that_gap": "none found", "bader_electrons_gained_by_the_electrode": 0.26, "bader_charges": {"H244": 0.59, "O177": -1.32}, "their_changes_from_the_clean_stack": {"O177": 0.04}, "spin_on_the_near_atoms_muB": 0.0, "shift_of_the_oxide's_bands_eV_by_distance_from_that_interface": {"4 Å": -0.11, "7 Å": -0.23, "11 Å": -0.23, "14 Å": -0.11, "17 Å": -0.01}}, "LAK": {"oxide_edges_nearest_the_defect_in_the_clean_stack_eV": {"valence": -3.41, "conduction": 1.39}, "those_edges_as_the_layer_of_defects_shifts_them_eV": {"valence": -3.13, "conduction": 1.68}, "peaks_that_it_adds_in_that_gap": [{"eV": -2.1, "state": "filled", "states_on_the_near_atoms": 1.7, "mostly_on": ["H244", "O165", "O171", "O177"]}], "bader_electrons_gained_by_the_electrode": -0.29, "bader_charges": {"H244": -0.56, "Hf161": 2.71, "Hf181": 2.73}, "their_changes_from_the_clean_stack": {"Hf161": -0.06, "Hf181": -0.05}, "spin_on_the_near_atoms_muB": 0.0, "shift_of_the_oxide's_bands_eV_by_distance_from_that_interface": {"4 Å": 0.12, "7 Å": 0.24, "11 Å": 0.28, "14 Å": 0.18, "17 Å": 0.08}}, "r²SCAN": {"oxide_edges_nearest_the_defect_in_the_clean_stack_eV": {"valence": -3.33, "conduction": 1.25}, "those_edges_as_the_layer_of_defects_shifts_them_eV": {"valence": -3.06, "conduction": 1.52}, "peaks_that_it_adds_in_that_gap": [{"eV": -2.01, "state": "filled", "states_on_the_near_atoms": 1.7, "mostly_on": ["H244", "O165", "O171", "O177"]}], "bader_electrons_gained_by_the_electrode": -0.26, "bader_charges": {"H244": -0.53, "Hf161": 2.65, "Hf181": 2.67}, "their_changes_from_the_clean_stack": {"Hf161": -0.07, "Hf181": -0.06}, "spin_on_the_near_atoms_muB": 0.0, "shift_of_the_oxide's_bands_eV_by_distance_from_that_interface": {"4 Å": 0.12, "7 Å": 0.23, "11 Å": 0.27, "14 Å": 0.17, "17 Å": 0.08}}}, "run_times": ["search of the defect's forms with the learned potential PET-MAD (244 atoms): 185 s on 16 vCPUs (Intel Xeon).", "relaxation with r²SCAN (243 atoms): 144 s on 16 vCPUs (AMD EPYC).", "single point with r²SCAN, 4 runs (243 to 244 atoms): 370 to 4,460 s each on 32 vCPUs (AMD EPYC, Intel Xeon).", "relaxation with r²SCAN, 8 runs (244 atoms): 443 to 1,628 s each on 32 vCPUs (AMD EPYC, Intel Xeon).", "relaxations with a learned potential, and not DFT (244 atoms): 14 s on one shared H100.", "single point with r²SCAN (244 atoms): 18 s on one H100.", "single point with HSE06, 2 runs (243 atoms): 525 to 531 s each on one H200.", "relaxation with HSE06 (243 atoms): 44 s on one H200.", "relaxation with HSE06, 3 runs (243 to 244 atoms): 32 to 100 s each on one H100.", "single point with HSE06, 2 runs (244 atoms): 304 to 567 s each on one H100.", "single point with LAK (243 atoms): 4,608 s on 32 vCPUs (AMD EPYC).", "single point with LAK, 2 runs (244 atoms): 126 to 149 s each on one H100."]}